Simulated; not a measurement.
{"step": "CH3C(CH)OH* → CH3C(CH)O* + H*", "face": "RuAl(110)", "about": "Part of a network of reactions for the thermal atomic layer deposition of RuAl on itself. The slab was cut from the crystal at rev-vdW-DF2's lattice (a = 2.993 Å), and is 6.3 Å thick, with its lowest 50% of atoms held and Al and Ru outermost. In rev-vdW-DF2 its surface energy is 42% above that of the lowest face that was tried, (100), at chemical potentials midway between those of the film's equilibria with its two neighbouring solids. In rev-vdW-DF2's tests of this slab with Cl, CO and an adatom, a finer k-mesh than the energies' moved an energy of adsorption by up to 0.007 eV (0.4%), a wider cell (where the site was the same) by 0.01 eV (0.6%), and more held layers by 0.05 eV (2.7%), where the percentages are of those energies' mean size. The clean slab has no moment in rev-vdW-DF2, but r²SCAN+rVV10 has a magnetic state that is 1 meV an atom lower, which isn't used.", "method": "Plane-wave PAW DFT in our DFT code. rev-vdW-DF2 made the structures and vibrations, from starts that learned potentials proposed, and r²SCAN+rVV10, optB88-vdW and RPBE are single points on those structures. optB88-vdW is close kin to rev-vdW-DF2, so their agreement shows little, and RPBE has no dispersion, so it binds large fragments too weakly. A star marks what is adsorbed. Each fragment is alone in its cell on a clean face, where a film that grows is crowded and rough. Energies are electronic, with no zero-point energy unless they say so. The slab is Al32Ru32, with its lowest 32 atoms held, in a cell of 1.01 nm² by 22.5 Å, with a dipole correction. Its k-mesh is 2×2 shifted for structures and 3×3 for energies, which are extrapolated from a Gaussian smearing of 0.2 eV. Each energy had a search for lower electronic states. rev-vdW-DF2's also tested for a magnet, and the other methods have spin only where it found one. Wavenumbers are with the slab held still, so by the reduced mass the stretch of a bond to one of its atoms is too low, by up to about half where that atom is much the lighter. Reactants and products are each at their lowest found, and apart, from runs that aren't among those timed here. Atoms count as bonded within 1.22 times the sum of their covalent radii plus 0.1 Å, and hollows of different stacking aren't told apart.", "search": "The learned potential PET-MAD began 18 scans and 40 guesses with the bonds half made, and refined the lowest, which it also tried at 24 other places. Another learned potential climbed from 32 copies of the lowest tops. DFT tried 3 of the lowest paths, and a lower one may exist. Moves between sites and conformers are taken to be faster than the step. One calculator jumped between all these structures, which is the likely cause of any warning on its trajectory's energy.", "known_errors": ["Against 15 barriers of small molecules on Ru, Rh, Ir and NiAl, derived from measurements (three are those of functionals that match molecular beams, one of them RPBE), the mean absolute error was 0.41 eV (46% of the mean size) in rev-vdW-DF2, 0.50 (55%) in r²SCAN+rVV10, 0.35 (39%) in optB88-vdW and 0.16 (18%) in RPBE. On average rev-vdW-DF2 put the 7 from the gas 0.56 eV (77%) too low, the 5 splittings on the surface 0.29 eV (31%) too low and the 3 recombinations 0.28 eV (22%) too high. In rev-vdW-DF2, 29 differences between them of over 0.2 eV (0.87 on average) were 58% off, and 86% had the right sign. So rev-vdW-DF2 missed our pass mark (0.2 eV and 25%, with differences under 50% off and 85% right in sign). RPBE met it. Trends between faces are barely tested. No measured case had a halogen, a precursor or a large ligand, or was on Mo or a silicide.", "A random 162 steps were searched again on PET-MAD alone, about three times as hard and from another seed. In rev-vdW-DF2 its top was over 0.1 eV lower (about 14% of a typical barrier) in 24, and that much higher in 11. Only 10 of the lower ones were converged saddles that lead to the products, and those were at most 0.5 eV lower.", "As a test of the program alone, VASP made r²SCAN+rVV10 single points on the same structures for 1099 steps of smaller fragments without spin. Its barriers differed from our DFT code's by a mean 0.004 eV (0.6% of their mean size), and by at most 0.03."], "outcome": "The top is a saddle that was converged on DFT's forces, with a negative curvature along its mode. DFT relaxations from its two sides gave the structures before and after it. Those could stop at 0.05 eV/Å, so either may be a shelf and no true minimum.", "top_above_the_reactants_eV": {"rev-vdW-DF2": 0.56, "r²SCAN+rVV10": 0.62, "optB88-vdW": 0.59, "RPBE": 0.62, "range": "0.06 eV, 10% of their mean size (0.06 eV without RPBE)"}, "reaction_energy_eV": {"rev-vdW-DF2": -0.87, "r²SCAN+rVV10": -1.03, "optB88-vdW": -0.87, "RPBE": -0.8, "range": "0.23 eV, 26% of their mean size (0.16 eV without RPBE)", "signs": "agree"}, "rates": {"about": "By transition-state theory, at kT/h over the highest in free energy of the top and the two sides, with no tunnelling, diffusion or count of equivalent paths. Where two fragments meet, a constant is per site, and is to be multiplied by both coverages. The adsorbate's atoms vibrate harmonically on a rigid slab, with imaginary modes and those under 50 cm⁻¹ raised to that, which understates the entropy of what is loosely bound.", "°C": [200, 300, 400], "forward": {"rev-vdW-DF2_zero_point_change_to_the_top_eV": -0.17, "rev-vdW-DF2_prefactor_over_the_top_at_300_°C_per_s": "5.2e+12", "log10_rate_constant_per_s": {"rev-vdW-DF2": [8.5, 9.3, 9.8], "r²SCAN+rVV10": [7.9, 8.8, 9.4], "optB88-vdW": [8.2, 9.0, 9.6], "RPBE": [7.9, 8.8, 9.4], "range": [0.6, 0.5, 0.4], "range_without_RPBE": [0.6, 0.5, 0.4]}}, "backward": {"rev-vdW-DF2_zero_point_change_to_the_top_eV": -0.05, "rev-vdW-DF2_prefactor_over_the_top_at_300_°C_per_s": "5.2e+12", "log10_rate_constant_per_s": {"rev-vdW-DF2": [-2.1, 0.5, 2.4], "r²SCAN+rVV10": [-4.3, -1.3, 0.8], "optB88-vdW": [-2.3, 0.3, 2.2], "RPBE": [-1.9, 0.7, 2.5], "range": [2.4, 2.0, 1.7], "range_without_RPBE": [2.2, 1.8, 1.6]}}}, "in_rev-vdW-DF2": {"apart": {"CH3C(CH)OH*": "C to 1 Al and 2 Ru; C to 1 Ru; O to 1 Al", "CH3C(CH)O*": "C to 1 Al and 2 Ru; C to 1 Ru; O to 1 Al and 1 Ru", "H*": "H to 2 Ru"}, "along_the_path": {"before": {"eV_against_the_top_on_the_structures_mesh": -0.56, "parting_O8–H9_Å": 0.98, "bonded": "C to 1 Al and 2 Ru; C to 1 Ru; O to 1 Al"}, "top": {"eV_against_the_top_on_the_structures_mesh": 0.0, "parting_O8–H9_Å": 1.32, "bonded": "C to 1 Al and 2 Ru; C to 1 Ru; O to 1 Al; H to 1 Ru"}, "after": {"eV_against_the_top_on_the_structures_mesh": -1.47, "parting_O8–H9_Å": 4.48, "bonded": "C to 1 Al and 2 Ru; C to 1 Ru; O to 1 Al and 1 Ru; H to 2 Ru"}}, "at_the_top": {"bonds_to_the_slab_Å": {"C1–Ru(s)": [2.12, 2.18], "C1–Al(s)": [2.19], "C3–Ru(s)": [2.17], "O8–Al(s)": [1.9], "H9–Ru(s)": [1.9]}, "own_bonds_Å": {"C1–H2": 1.11, "C1–C3": 1.44, "C3–C4": 1.5, "C4–H5": 1.1, "C4–H6": 1.1, "C4–H7": 1.1, "C3–O8": 1.43}, "bader_charge_e": -1.18, "bader_charges_e": {"C1": -0.62, "H2": 0.03, "C3": 0.32, "C4": 0.05, "H5": 0.01, "H6": 0.02, "H7": 0.01, "O8": -1.15, "H9": 0.16}, "work_function_eV": {"clean": 4.91, "with_it": 4.67}, "d_band_centre_of_the_bonded_atoms_when_clean_eV": -0.83, "largest_move_of_a_slab_atom_Å": 0.14, "wavenumbers_cm-1": "1299i 120 139 206 235 272 328 374 496 564 567 745 785 953 976 990 1003 1060 1164 1285 1352 1416 1432 2873 2921 2998 3031", "structure_Å": "C1 0.00 0.00 1.48; H2 0.74 -0.50 2.13; C3 -0.51 1.25 2.00; C4 0.01 1.89 3.25; H5 -0.26 2.95 3.30; H6 -0.44 1.39 4.13; H7 1.10 1.80 3.31; O8 -1.94 1.33 1.90; H9 -2.16 0.11 1.44; Al(s) 1.34 -0.84 -0.04; Ru(s) -1.31 -0.91 0.08; Ru(s) 0.47 1.63 0.10; Al(s) -2.18 1.68 0.05"}}, "run_times": ["a search for a fragment's poses with the learned potential PET-MAD (73 atoms): 553 s on 16 vCPUs (Intel Xeon).", "a search for a step's saddles with the learned potential PET-MAD (73 atoms): 861 s on 16 vCPUs (Intel Xeon).", "rev-vdW-DF2 search for a saddle and its ends in our DFT code, with the learned potential PET-MAD choosing the steps (73 atoms): 1,381 s on 16 vCPUs (Intel Xeon).", "rev-vdW-DF2 relaxation of a slab in our DFT code (64 atoms): 22 s on 16 vCPUs (AMD EPYC).", "rev-vdW-DF2 single point on a slab in our DFT code, with a search for lower electronic states, 3 runs (64 to 73 atoms): 40 to 566 s each on 16 vCPUs (AMD EPYC, Intel Xeon).", "r²SCAN+rVV10 single point on a slab in our DFT code, with a search for lower electronic states, 2 runs (64 to 73 atoms): 60 to 129 s each on 16 vCPUs (AMD EPYC, Intel Xeon).", "optB88-vdW single point on a slab in our DFT code, with a search for lower electronic states, 2 runs (64 to 73 atoms): 61 to 110 s each on 16 vCPUs (Intel Xeon).", "RPBE single point on a slab in our DFT code, with a search for lower electronic states, 2 runs (64 to 73 atoms): 22 to 51 s each on 16 vCPUs (Intel Xeon).", "searches for saddles and their ends with a learned potential, and not DFT (73 atoms): 18 s on one shared H100.", "rev-vdW-DF2 force constants of an adsorbate by finite differences in our DFT code, 2 runs (73 atoms): 272 to 294 s each on 16 vCPUs (AMD EPYC)."]}